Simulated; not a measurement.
{"formula": "Ti4CrC5", "space_group": "R-3m", "property": "magnetic ground state among collinear orders", "method": {"name": "r²SCAN", "program": "dft", "known_error": "On metals of V to Ni other than oxides and halides in our tests, it told rightly whether a magnet has a net moment or is an antiferromagnet in 82 of 96, made strong magnets' net moments 14% too large on average, and gave moments to 13 of 22 that have no magnetic order. Its competing phases and elements may have used one too. Put on one zero, their energies agreed within 0.13 meV per atom in nine of ten, but about one magnetic run in fifty ended in another state."}, "notes": ["The moments are spins alone, and a site's is that within a sphere whose radius is about 0.4 of its atom's shortest bond.", "A label such as C3 counts that element's sites, in the structure's order.", "r²SCAN puts the magnetic metals Cr, Fe and Co too low in energy beside many of their compounds, so one that has been made can seem unstable, most of all where that element is among its competing phases.", "r²SCAN can give a metal moments that are too large, or that the real one lacks, and can choose the wrong order."], "caution": "Some of these results are doubtful; see the notes after them.", "values": {"magnetic_order": "antiferromagnetic", "kind_of_order_is_decided_in_this_method": false, "net_moment_μB_per_formula_unit": 0.0, "site_moments_μB": {"Cr": [1.75, -1.75], "C3": [0.15, -0.15]}, "list_of_orders": [{"order": "the ground state's order (spins opposed in none of the Cr–Cr pairs at 3.04 Å and all at 12.43 Å)", "energy_meV_per_magnetic_atom": -5.7}, {"order": "parallel spins", "energy_meV_per_magnetic_atom": 0}, {"order": "spins opposed in none of the Cr–Cr pairs at 3.04 Å and half at 12.43 Å", "energy_meV_per_magnetic_atom": 1.5}, {"order": "spins opposed in 1/3 of the Cr–Cr pairs at 3.04 Å and 1/6 at 12.43 Å", "energy_meV_per_magnetic_atom": 22}]}, "structure": {"cell": {"a": 3.04, "c": 36.906}, "sites": [["Ti", "6c", 0, 0, 0.2005], ["Ti", "6c", 0, 0, 0.3983], ["Cr", "3a", 0, 0, 0], ["C", "3b", 0, 0, 0.5], ["C", "6c", 0, 0, 0.0985], ["C", "6c", 0, 0, 0.3027]], "relaxed_in": "r²SCAN", "starting_structure": "a calculated one from the Materials Project"}, "ground_state": {"method": "r²SCAN", "program": "dft", "energy_above_hull_meV_per_atom": 30}, "notes_on_the_results": {"notes": ["By their coarse meshes of k-points, the list's energies can be several meV off.", "The magnetic order is undecided, since the lowest states are too close to rank with confidence. One of them has a net moment of 1.6 μB per formula unit, and the values are for another. Spins are parallel out to 12.16 Å, and opposed in all of the Cr–Cr pairs at 12.43 Å and in all at 12.79 Å. The spins form alternating (001) layers, 12.3 Å apart.", "This is the lowest state found from 11 collinear starts. The list's distances and energies, per Cr, are from rougher runs with fewer k-points, on the structure relaxed from parallel spins. With the full k-points, and relaxed only where that promised a gain, this state lies 3.0 meV per Cr below parallel spins. Relaxing this order promised next to no gain, so its structure is the one to which the parallel start relaxed. The list leaves out further states, from +23 up."]}}